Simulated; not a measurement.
{"formula": "HfCo4Al", "space_group": "F-43m", "property": "relaxed structure and formation energy", "method": {"name": "r²SCAN", "program": "dft", "known_error": "On magnetic metals in our tests, it missed measured formation enthalpies by 0.08 eV per atom and volumes by 2% on average. Its competing phases and elements may have used any of our builds. Put on one zero, their energies agreed within 0.13 meV per atom in nine of ten, but about one magnetic run in fifty ended in another state."}, "notes": ["A learned potential took the relaxation's first steps, and DFT finished it. No distortion of lower symmetry was looked for, except any that an order of spins or orbitals brings, so the crystal may be unstable against one.", "The values with spin–orbit coupling rest on a further run, with no atom moved and the spins started along c. All the others leave it out.", "The hull is built from a list of measured and predicted phases of these elements, in the same method. Most of those were relaxed by a learned potential and then loosely by DFT, which in a few left the potential's cell as it was.", "In our tests the cohesive energies of 22 transition metals missed by 0.4 eV per atom on average, and a compound carries its elements' errors in proportion.", "The states at the Fermi level are averaged over about 0.1 eV.", "The formation energy is relative to hcp Hf, ferromagnetic fcc Co (lower in r²SCAN than its usual form) and fcc Al.", "Our list of phases has no other structure of this formula, so none was compared.", "r²SCAN puts the magnetic metals Cr, Fe and Co too low in energy beside many of their compounds, so one that has been made can seem unstable, most of all where that element is among its competing phases. In our tests, the formation energies of CoSb, Co₂P, Zr₂Co, HfCo₂, FeGe, FeSi and Cr₃Si lay about 0.1 to 0.2 eV per atom above measured ones, but those of Pt's alloys with Cr or Fe (CrPt₃, FePt, FePt₃ and Fe₃Pt) lay about as far below.", "r²SCAN can give a metal moments that are too large, or that the real one lacks, and can choose the wrong order."], "values": {"formation_energy_eV_per_atom": -0.28, "energy_above_hull_meV_per_atom": 89, "cohesive_energy_eV_per_atom": 5.09, "band_gap_eV": 0.0, "states_at_fermi_level_per_eV_per_atom": 1.07, "unenhanced_sommerfeld_coefficient_mJ_per_K2_per_mol_of_atoms": 2.53, "density_g_per_cm3": 9.52, "volume_Å3_per_atom": 12.83, "magnetic_order": "ferromagnetic", "kind_of_order_is_decided_in_this_method": true, "net_moment_μB_per_formula_unit": 5.22, "formation_energy_with_spin_orbit_eV_per_atom": -0.282, "band_gap_with_spin_orbit_eV": 0.0, "states_at_fermi_level_with_spin_orbit_per_eV_per_atom": 1.08, "dimensions_of_bonding": 3, "is_polar": false, "nearest_neighbours_Å": {"Co–Co": 2.38, "Co–Al": 2.8, "Hf–Co": 2.8}, "neighbours": {"Hf": "12 Co at 2.80 Å and 4 Al at 2.92 Å", "Co": "6 Co (3 at 2.38 and 3 at 2.39 Å), 3 Hf at 2.80 Å and 3 Al at 2.80 Å [icosahedron]", "Al": "12 Co at 2.80 Å and 4 Hf at 2.92 Å"}, "lowest_mixture_of_other_formulas": [{"formula": "Co2HfAl", "space_group": "Fm-3m", "share_of_atoms": 0.667, "formation_energy_eV_per_atom": -0.554, "structure_is_from": "the Materials Project"}, {"formula": "Co", "share_of_atoms": 0.333}], "energy_above_that_mixture_meV_per_atom": 89}, "structure": {"cell": {"a": 6.753}, "sites": [["Hf", "4a", 0, 0, 0], ["Co", "16e", 0.6253, 0.6253, 0.6253], ["Al", "4c", 0.25, 0.25, 0.25]], "relaxed_in": "r²SCAN", "before_relaxation": {"source": "a calculated one from the Alexandria database", "space_group": "F-43m", "cell": {"a": 6.74}, "sites": [["Hf", "4a", 0, 0, 0], ["Co", "16e", 0.6241, 0.6241, 0.6241], ["Al", "4c", 0.25, 0.25, 0.25]]}}, "run_times": {"relaxation_and_ground_state": ["The learned potential PET-OMat, first guess at the structure, which DFT may not use (6 atoms): 8 s on 4 vCPUs (AMD EPYC).", "r²SCAN single point, 13 runs: from 5 s (6 atoms, 432 k-points, light settings) to 32 s (12 atoms, 216 k-points, spin-polarised, light settings) on 4 vCPUs (AMD EPYC), summing to 3.2 min.", "r²SCAN single point, 2 runs (12 atoms, spin-polarised): 16 s (864 k-points) and 20 s (784 k-points) on 16 vCPUs (AMD EPYC).", "r²SCAN relaxation (6 atoms, 8×8×8 k-mesh, spin-polarised, 6 steps): 21 s on 4 vCPUs (AMD EPYC).", "r²SCAN relaxation, 5 runs (spin-polarised): from 12 s (6 atoms, 8×8×8 k-mesh, 2 steps) to 25 s (12 atoms, 256 k-points, 6 steps) on 16 vCPUs (AMD EPYC), summing to 94 s.", "r²SCAN single point with band energies (6 atoms, 12×12×12 k-mesh, bands at 108 k-points, spin-polarised): 34 s on 4 vCPUs (AMD EPYC).", "r²SCAN single point with density of states (6 atoms, 6×6×6 k-mesh, 12×12×12 k-mesh for the density of states, spin-polarised): 13 s on 4 vCPUs (AMD EPYC).", "r²SCAN+SOC single point with density of states (6 atoms, 6×6×6 k-mesh, 12×12×12 k-mesh for the density of states): 21 s on 16 vCPUs (AMD EPYC).", "Together these used 58 vCPU-minutes."]}}